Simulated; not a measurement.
{"formula": "Hf3TiSi4", "space_group": "Pm", "property": "plasma frequency and Fermi velocity", "method": {"name": "r²SCAN", "program": "The DFT code and BoltzTraP2 26.3.1", "known_error": "In our tests on 28 metals, its plasma frequencies missed the measured ones by 13% in the median and were mostly too high, most of all in the magnets Fe and FeSn, at 1.7 and 2.6 times the measured."}, "notes": ["BoltzTraP2 interpolated the bands from 3055 irreducible k-points. The sums over the Fermi surface are at 300 K, without spin–orbit coupling. The plasma frequency is Drude's, unscreened. All electrons are taken to have one mean free path λ, which isn't calculated. Correlations that make electrons heavier are left out."], "structure": {"cell": {"a": 5.18, "b": 3.734, "c": 6.791, "beta": 90.43}, "sites": [["Hf", "1a", 0, 0, 0], ["Hf", "1a", 0.2456, 0, 0.4992], ["Hf", "1b", 0.499, 0.5, 0.8507], ["Ti", "1b", 0.7484, 0.5, 0.3504], ["Si", "1a", 0.5194, 0, 0.1404], ["Si", "1a", 0.7334, 0, 0.6218], ["Si", "1b", 0.0082, 0.5, 0.7144], ["Si", "1b", 0.2336, 0.5, 0.2207]], "relaxed_in": "r²SCAN", "starting_structure": "a calculated one from the Open Quantum Materials Database"}, "values": {"plasma_frequency_eV": 2.67, "rms_fermi_velocity_1e5_m_per_s": 4.67, "resistivity_times_mean_free_path_1e-16_ohm_m2": 33.2, "lowest_plasma_frequency_eV": 2.58, "highest_plasma_frequency_eV": 2.75, "resistivity_times_mean_free_path_along_best_axis_1e-16_ohm_m2": 30.5, "resistivity_times_mean_free_path_along_worst_axis_1e-16_ohm_m2": 36.4}, "ground_state": {"method": "r²SCAN", "program": "dft", "energy_above_hull_meV_per_atom": 15, "magnetic_order": "none"}, "notes_on_the_results": {"notes": ["The plasma frequency is 2.75 eV along b, 2.67 at 8° from c and 2.58 at 8° from the normal to the bc plane, with a root mean square of 2.67. On their own k-mesh, these sums have 0.21 states per eV and atom at the Fermi level.", "The resistivity times λ is 30.5 × 10⁻¹⁶ Ω m² along b, 33.3 at 5° from c and 36.4 at 5° from the normal to the bc plane, with a harmonic mean of 33.2."]}, "run_times": {"this_property": ["r²SCAN single point with band energies, 8 runs (8 atoms, 336 k-points): from 14 s (bands at 155 k-points) to 31 s (bands at 1,527 k-points) on 16 vCPUs, summing to 3.0 min.", "BoltzTraP2, band interpolation and Boltzmann transport, 4 runs (8 atoms, 5 bands): from 4 s (155 irreducible k-points) to 47 s (3,055 irreducible k-points) on 4 vCPUs (Intel Xeon), summing to 62 s.", "Together these used 52 vCPU-minutes."]}}